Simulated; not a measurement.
{"formula": "K2CdCr2O8·2H2O", "space_group": "P-1", "property": "refractive index and optical absorption", "method": {"name": "r²SCAN by independent particles, moved to HSE06's gap, without excitons, local fields, phonons or spin–orbit coupling", "program": "dft", "known_error": "In our tests on 54 crystals with direct gaps over 1.2 eV, it missed the refractive index measured below the gap by 3% on average, while Abbe numbers were about a quarter too high, and absorption near the edge was often only half the measured."}, "notes": ["The chromate ion also absorbs light below this gap, by an excitation within the ion, so the gap is no edge of absorption. The onsets and the Abbe number are then too high, and the index too low.", "The onsets share the error of HSE06's gap. We have no test on chromates, and in our tests on 35 oxides of other early transition metals with wide gaps, HSE06 lay 1.0 eV above the measured edge of absorption on average.", "The remaining notes are on the crystal's structure and ground state.", "In a chromate or an alkali metal's vanadate, the gap in r²SCAN can be too wide, as four were by 15 to 23% in our tests."], "values": {"refractive_index_at_long_wavelengths": 1.86, "electronic_permittivity": 3.45, "refractive_index_at_589_nm": 1.92, "refractive_index_at_589_nm_by_polarisation": {"at 14° from c": 1.9, "at 18° from a": 1.91, "nearly perpendicular to the ac plane": 1.93}, "birefringence_at_long_wavelengths": 0.029, "birefringence_at_589_nm": 0.03, "abbe_number": 20, "onset_of_direct_absorption_at_1_per_μm_eV": 4.3, "onset_above_band_gap_eV": 0.16, "onset_of_direct_absorption_at_10_per_μm_eV": 4.39, "direct_absorption_at_589_nm_per_μm": 0, "efficiency_of_an_ideal_solar_cell_0.5_μm_thick_by_direct_absorption_percent": 0.0}, "structure": {"cell": {"a": 5.906, "b": 6.417, "c": 7.573, "alpha": 109.42, "beta": 96.54, "gamma": 109.66}, "sites": [["K", "2i", 0.3532, 0.7043, 0.241], ["Cd", "1a", 0, 0, 0], ["Cr", "2i", 0.3234, 0.6531, 0.7595], ["O", "2i", 0.0681, 0.9727, 0.2895], ["O", "2i", 0.1101, 0.6805, 0.8799], ["O", "2i", 0.2395, 0.366, 0.6202], ["O", "2i", 0.355, 0.8118, 0.6314], ["O", "2i", 0.4103, 0.26, 0.0829], ["H", "2i", 0.0621, 0.1474, 0.6832], ["H", "2i", 0.1254, 0.1276, 0.4016]], "relaxed_in": "r²SCAN", "starting_structure": "a calculated one from the Open Quantum Materials Database"}, "ground_state": {"method": "r²SCAN", "program": "dft", "energy_above_hull_meV_per_atom": 0, "magnetic_order": "none"}, "notes_on_the_results": {"notes": ["Every transition is moved up by 1.16 eV, which makes the least direct gap 4.30 eV, as in HSE06. The band gap in HSE06 is 4.14 eV, and without phonons nothing is absorbed between the two.", "The transition across r²SCAN's least direct gap, at Γ, is weak: its Kane energy 2|p|²/m is 0.04 eV, as a mean over polarisations. No transition at that point up to 3.0 eV higher has a mean Kane energy of 1 eV. But absorption is strong just above that gap, so the transition across the least direct gap doesn't describe the edge.", "Some polarisation reaches 1 per μm at 4.30 eV, and at 4.46 eV all of them do, a spread of 0.15 eV. The first polarisation lies nearly perpendicular to the ab plane and the last at 4° from b, 89° apart.", "Up to 11 eV, the mean ε₂, smoothed, has peaks of 5.9 at 4.8 eV, 3.1 at 6.1 eV, 5.3 at 8.0 eV and 2.3 at 9.5 eV."]}, "run_times": {"this_property": ["HSE06 single point with band energies (19 atoms, 24 k-points, bands at 5 k-points): 24 s on 16 vCPUs (AMD EPYC).", "r²SCAN single point with independent-particle optics, 2 runs (19 atoms, 80 k-points): 12 s (1 k-point for the optics, 40 empty bands) and 2.6 min (65 empty bands) on 16 vCPUs (AMD EPYC).", "Together these used 52 vCPU-minutes."]}}